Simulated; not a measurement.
{"formula": "CaIrBO5", "space_group": "P-1", "property": "electric field gradients and quadrupole couplings", "method": {"name": "r²SCAN", "program": "dft", "known_error": "These runs use the DFT code's usual PAW data, as the ground state did."}, "notes": ["The gradients are for atoms at rest. Vzz is the tensor's principal value of largest size. A coupling is the size of eQVzz/h, for the isotope's tabulated quadrupole moment Q (Stone, IAEA, INDC(NDS)-0833, 2021). A site's number counts its element's sites in the structure's order.", "Spin–orbit coupling is left out, which can move the gradients at and beside Ir. In our tests it moved some heavy elements' by next to nothing, and Bi's in Bi₂Se₃ by over half.", "The gradients are those of the magnetic state, whose order, uneven filling of the orbitals or slight distortion can give a site a gradient or an asymmetry that the structure's symmetry forbids. Where it makes a site's atoms differ, the largest is given. An NQR line leaves out the hyperfine field of that order, which would split it.", "The gradient at Ir depends on how its open d shell is filled, which spin–orbit coupling, left out here, can change. In our tests on four salts of Fe with nearly degenerate d orbitals, the splittings were mostly 1.6 to 3 times too large.", "The remaining notes are on the crystal's structure and ground state.", "Without a U, r²SCAN can turn an insulating oxide or halide with moments into a metal.", "The magnetic orders were compared without spin–orbit coupling, which is strong on Ir, and can change which is lowest.", "r²SCAN can give a metal moments that are too large, or that the real one lacks, and can choose the wrong order."], "caution": "Some of these results are doubtful; see the notes after them.", "structure": {"cell": {"a": 5.241, "b": 5.25, "c": 6.937, "alpha": 104.21, "beta": 104.39, "gamma": 106.68}, "sites": [["Ca", "2i", 0.3356, 0.6391, 0.2927], ["Ir", "1a", 0, 0, 0], ["Ir", "1b", 0, 0, 0.5], ["B", "2i", 0.313, 0.6998, 0.7497], ["O", "2i", 0.0706, 0.9002, 0.2463], ["O", "2i", 0.1233, 0.6898, 0.8713], ["O", "2i", 0.2376, 0.415, 0.5771], ["O", "2i", 0.3309, 0.9083, 0.6396], ["O", "2i", 0.3972, 0.252, 0.105]], "relaxed_in": "r²SCAN", "starting_structure": "a calculated one from the Alexandria database"}, "values": {"sites": {"Ca": {"Vzz_1e21_V_per_m2": 5.1, "asymmetry": 0.68, "isotope": "43Ca", "quadrupole_coupling_size_MHz": 5.03, "highest_NQR_line_MHz": 1.03}, "Ir1": {"Vzz_1e21_V_per_m2": 33.0, "asymmetry": 0.7, "Vzz_axis": "at 81° to its shortest bond (to O)", "isotope": "191Ir", "quadrupole_coupling_size_MHz": 650, "highest_NQR_line_MHz": 351}, "Ir2": {"Vzz_1e21_V_per_m2": 28.7, "asymmetry": 0.82, "Vzz_axis": "at 76° to its shortest bond (to O)", "isotope": "191Ir", "quadrupole_coupling_size_MHz": 567, "highest_NQR_line_MHz": 314}, "B": {"Vzz_1e21_V_per_m2": -0.45, "asymmetry": 0.94, "isotope": "11B", "quadrupole_coupling_size_MHz": 0.439, "highest_NQR_line_MHz": 0.25}, "O1": {"Vzz_1e21_V_per_m2": 7.36, "asymmetry": 0.81, "isotope": "17O", "quadrupole_coupling_size_MHz": 4.56, "highest_NQR_line_MHz": 1.24}, "O2": {"Vzz_1e21_V_per_m2": 10.7, "asymmetry": 0.35, "isotope": "17O", "quadrupole_coupling_size_MHz": 6.65, "highest_NQR_line_MHz": 1.95}, "O3": {"Vzz_1e21_V_per_m2": 11.8, "asymmetry": 0.37, "isotope": "17O", "quadrupole_coupling_size_MHz": 7.29, "highest_NQR_line_MHz": 2.13}, "O4": {"Vzz_1e21_V_per_m2": 10.2, "asymmetry": 0.35, "isotope": "17O", "quadrupole_coupling_size_MHz": 6.33, "highest_NQR_line_MHz": 1.86}, "O5": {"Vzz_1e21_V_per_m2": 10.6, "asymmetry": 0.11, "isotope": "17O", "quadrupole_coupling_size_MHz": 6.58, "highest_NQR_line_MHz": 1.97}}}, "ground_state": {"method": "r²SCAN", "program": "dft", "energy_above_hull_meV_per_atom": 79, "magnetic_order": "antiferromagnetic"}, "notes_on_the_results": {"notes": ["By Löwdin's projections in the DFT code, Ir1's d orbitals hold 6.78 electrons, and dxy + dx²−y² − (dxz + dyz)/2 − dz² is +0.36, with z along the axis of Vzz; Ir2's d orbitals hold 6.82 electrons, and dxy + dx²−y² − (dxz + dyz)/2 − dz² is +0.08, with z along the axis of Vzz. These counts move charge from anions to cations, so they compare only between sites with like neighbours, and to about 0.03 electron. A positive imbalance makes Vzz more positive, but uneven p orbitals, which aren't counted, often outweigh it.", "The gradient at Ir1 and Ir2 is less sure than the known error says.", "At Ca, B, O1, O2, O3, O4 and O5, a coarser mesh of k-points may change the gradient by up to a quarter, or by 0.04 × 10²¹ V/m² where it is small.", "Where the asymmetry is near 1, Vzz's sign and axis say little.", "The remaining notes are on the crystal's structure and ground state.", "The crystal's relaxation began in space group C2/c with 16 atoms in the primitive cell, and didn't keep that symmetry.", "Against the structure on which the magnetic orders were first compared, the lowest one's relaxation shifts atoms by up to 0.34 Å.", "By the formula's charges, its Ir has four 5d electrons, and in an octahedron spin–orbit coupling usually leaves such an ion with no moment (J = 0). So the real crystal may well have no moments on Ir, and no order of them. In our tests K₂OsBr₆ and Ba₂YIrO₆ kept their moments even with the coupling, though both are really non-magnetic (Warzanowski et al., doi:10.1103/PhysRevB.108.125120, 2023; and Hammerath et al., arXiv:1707.06027, 2017)."]}, "run_times": {"this_property": ["r²SCAN single point with electric field gradients (32 atoms, 336 k-points, spin-polarised): 85 s on 16 vCPUs (AMD EPYC).", "r²SCAN single point with electric field gradients on a coarser k-mesh as a check (32 atoms, 168 k-points, spin-polarised): 71 s on 16 vCPUs (Intel Xeon).", "r²SCAN single point (32 atoms, 336 k-points, spin-polarised): 4.1 min on 16 vCPUs (AMD EPYC).", "Together these used 1.8 vCPU-hours."]}}